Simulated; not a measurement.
{"reaction": "[Au(C₃H₃O₄)(OH)(H₂O)₂]⁺ + C₃H₂O₄²⁻ ⇌ [Au(C₃H₂O₄)₂]⁻ + 3 H₂O", "what": "Binding of C₃H₂O₄²⁻, to give Au(III) with 2 × malonate, at a net charge of −1", "ligand": {"name": "malonate", "as_a_neutral_molecule": "C₃H₄O₄", "SMILES_without_its_movable_protons,_and_with_its_donors_numbered": "[O-:1]C(=[O:2])CC([O-:3])=[O:4]"}, "about": "An equilibrium in water at 25 °C and infinite dilution, of the sort that decides what wet etches, cleans and polishes dissolve and keep in solution. A complex here has one central atom, and is given in its lowest form found, with whatever number of bound waters that has. Ions and ligands are crossed to fill series, so many of these species would really precipitate, polymerise or react further, or form too slowly to be seen, and none of that is considered.", "series": ["Binding of C₃H₂O₄²⁻, to give M(III) with 2 × malonate, at a net charge of −1", "Binding of L, with a charge of −2, to give Au(III) with 2 × L, at a net charge of −1", "Binding of C₃H₂O₄²⁻, to give Au(III) with n × malonate, at a net charge of +3 − 2n"], "method": {"solvent": "There are two models of the water, both inside a continuum. The fuller one gives each solute 12 explicit outer waters, beyond any that are bound to its centre. The other has no outer waters. The continuum has no hydrogen bonds, and hydrates small or highly charged ions too weakly, so without outer waters a reaction that neutralises charge is often too favourable by many powers of ten.", "structures": "The learned potential OrbMol-v2, with a cheap continuum and corrections from DFT, searched the number of bound waters, the donors, the protons' places, the shape and the conformation. The lowest forms were then relaxed in B3LYP-D4 by PySCF, in C-PCM water with SMD's radii, with def2-SVP on H to F, def2-TZVP on heavier atoms (less the main groups' f functions), and diffuse functions on N, chalcogens and halogens. They were ranked by their free energy in ωB97M-V, the main method, less 8 kJ/mol for each bound water, which is our estimate of its gain from outer waters. The lowest was given outer waters, as were any close second and any likely form with one or two more bound waters, which may last only among outer ones. The lowest of those was then taken, by that method and the potential's vibrations, or by DFT's own where those were in doubt. It's used in every method. The model with no outer waters uses the form from which that cluster was begun, which needn't be its own lowest. Except under its clusters, a species is described below as it is with no outer waters.", "outer_waters": "The learned potential searched about 250 arrangements of the outer waters on that form, and B3LYP-D4 relaxed the whole of the likeliest cluster in which the solute keeps its protons and ligands. Its vibrations are from one-sided differences of DFT's forces, less the potential's estimate of their anharmonic error. A solute X has the chemical potential of X(H₂O)₁₂, less that of (H₂O)₁₂ at a twelfth of the liquid's concentration. One minimum so stands for the liquid's many arrangements. Bound waters may come off as it relaxes, which leaves more than 12 outer ones, and those further ones are subtracted at water's own chemical potential. The solute's conformation isn't searched again among the waters, so it may keep an inner hydrogen bond that they would really open. A free ligand, or an ion with only water's ligands, usually has the mean of two or three independent searches. Any CCSD(T) value with outer waters is ωB97M-V's, plus what CCSD(T) changes in the reaction without them, in which each proton is for this counted as H₃O⁺ less H₂O. There is none if a species has another form among the waters.", "free_energies": "All methods share the terms for nuclear motion: a rigid rotor with B3LYP-D4's unscaled harmonic vibrations, from differences of its forces, with Grimme's free-rotor entropy for modes under about 100 cm⁻¹. Small imaginary wavenumbers, which waters' nearly free turns often give, count as real. The terms include the spin's multiplicity and the symmetry number, which for a complex and its clusters is that of its donors on the nearest ideal polyhedron, halved if it's chiral and its ligand isn't. A linear complex has the whole molecule's, if that is larger. Other forms, conformers and orbital degeneracy aren't counted. Solutes are at 1 mol/L, and water is the pure liquid.", "stand_ins": "So it searched again, with a closed-shell element standing in for the centre, for the forms and outer waters of [Au(C₃H₂O₄)₂]⁻. DFT relaxed both results with the real element, and the second was taken if it was clearly lower or a new form.", "energies": "Final energies are single points by PySCF, in the def2-TZVPD basis with density fitting, in SMD's continuum of water at 25 °C, with SMD18's radii for Br and I and at least 2 Å for each metal. Elements past Kr have def2's scalar-relativistic core potentials, and there is no other relativity, no spin–orbit coupling and no counterpoise correction. The second continuum is C-PCM, with 1.2 times the van der Waals radii (1.32 Å for H, and at least 2.4 Å for metals) and no surface tensions. The values in a vacuum are on the same structures. There most ions with two or more negative charges don't bind their last electrons, which only the basis holds in. CCSD(T) is a composite estimate of its basis limit in a vacuum, with ωB97M-V's solvation energy added: Hartree–Fock in quadruple zeta, MP2's correlation extrapolated from triple and quadruple zeta (both by PySCF), and Psi4's DLPNO-CCSD(T) less its local MP2 in triple zeta, with its normal cut-offs, but for a tight one on pairs and looser ones on triples. The bases are jun-cc-pV(n+d)Z for H, B to F and Al to Cl, cc-pwCVnZ for the d block, and aug-cc-pwCVnZ less its highest diffuse shell for the heavier p block, with core potentials from Cu on. The d block's outer cores and the heavier p block's d shells are correlated, and other cores are frozen. On 14 small reactions of ours, the local approximation was 0.014 eV (0.6% of their mean size) from canonical CCSD(T) on average, and at most 0.04 eV (3%), and bound every complex a little too weakly.", "water": "With outer waters, a water molecule's chemical potential is the step from (H₂O)₁₂ to (H₂O)₁₃, by the means of about 16 searches of each. Without them, it's that of one molecule in the continuum, at 55.34 mol/L.", "properties": "Charges, spins and Wiberg's bond orders are of ωB97M-V's orbitals in SMD, in intrinsic atomic orbitals that are built on the free atoms' Hartree–Fock orbitals. The frontier levels are that calculation's too, where the lowest empty one is often a diffuse state, and the dipole is about the centre of mass.", "tests": "Of 464 species that were searched again with twice the starts, 13 came out over 14 kJ/mol lower with outer waters, which is 2.5 powers of ten in a constant, and 13 as much higher. The largest fall was 25 kJ/mol. Of 925 searches of outer waters on ions that had several, 1 ended over 25 kJ/mol above their middle one, or the lower of two. Such a stray is left out, but wouldn't be noticed in a complex with a ligand, which nearly always has only one. In 189 reactions with no outer waters, ωB97M-V/def2-QZVPPD was 2.9 kJ/mol from the main method on average (4.2% of their free energies' mean size). In 189 reactions with no outer waters, ωB97M-V by Psi4 was 0.9 kJ/mol from the main method on average (1.3% of their free energies' mean size).", "runs": "The runs below include those on rival forms, whose warnings needn't apply to the forms that are used."}, "results": [{"model": "with 12 outer waters", "equation": "[Au(C₃H₃O₄)(OH)(H₂O)₂]⁺ + C₃H₂O₄²⁻ ⇌ [Au(C₃H₂O₄)₂]⁻ + 3 H₂O", "known_error": "Against 553 binding constants that were measured, or follow from measured constants, ωB97M-V's values with 12 outer waters were 2.5 powers of ten off on average (50% of their mean size), with a mean error of +1.8. The other methods' average misses were: PBE0-D3(BJ) 3.3, r²SCAN-D4 2.9, CCSD(T) 2.5 (on 131). Between like-charged cases that differ only in the ion or the ligand, the 2741 changes were off by 67% of their measured mean size, and 92% of the 1754 of a power of ten or more had the right sign. Within one oxidation state, the 2708 changes were off by 67% of their measured mean size, and 92% of the 1736 of a power of ten or more had the right sign. The check of ωB97M-V, whose marks were 2 powers of ten, 50% and 85%, was missed. For the 172 with a ligand that we class, like this one, as binding by two donors, the mean error was +2.3, with a standard deviation of 1.8. For the 7 with this case's charges, the mean error was +0.3, with a standard deviation of 2.8. For the 6 with this ligand, the mean error was +1.2, with a standard deviation of 2.1. Too few have this ion to give an error for those.", "scatter": "Independent searches of one solute's outer waters scatter by about 6 kJ/mol, which here is a standard deviation of about 1.5 in the value.", "log₁₀ K of binding": {"ωB97M-V": 7.4, "PBE0-D3(BJ)": 6.7, "r²SCAN-D4": 6.1, "CCSD(T)": 10.1}, "agreement": "The 4 methods agree in sign, and span 4.0, or 54% of ωB97M-V's value. They share the structures and the model of the water, whose errors aren't in that spread."}, {"model": "with no outer waters", "equation": "[Au(C₃H₃O₄)(OH)(H₂O)₂]⁺ + C₃H₂O₄²⁻ ⇌ [Au(C₃H₂O₄)₂]⁻ + 3 H₂O", "known_error": "Against 553 binding constants that were measured, or follow from measured constants, ωB97M-V's values with no outer waters were 9.3 powers of ten off on average (185% of their mean size), with a mean error of +9.3. The other methods' average misses were: PBE0-D3(BJ) 10.0, r²SCAN-D4 10.1, LC-ωPBE-D3(BJ) 10.4, CCSD(T) 9.1 (on 188). Between like-charged cases that differ only in the ion or the ligand, the 2741 changes were off by 121% of their measured mean size, and 93% of the 1754 of a power of ten or more had the right sign. Within one oxidation state, the 2708 changes were off by 120% of their measured mean size, and 93% of the 1736 of a power of ten or more had the right sign. The check of ωB97M-V, whose marks were 2 powers of ten, 50% and 85%, was missed. For the 172 with a ligand that we class, like this one, as binding by two donors, the mean error was +9.8, with a standard deviation of 4.6. For the 7 with this case's charges, the mean error was +9.1, with a standard deviation of 3.3. For the 6 with this ligand, the mean error was +11.8, with a standard deviation of 3.9. Too few have this ion to give an error for those.", "log₁₀ K of binding": {"ωB97M-V": 28.2, "PBE0-D3(BJ)": 30.3, "r²SCAN-D4": 31.5, "LC-ωPBE-D3(BJ)": 29.9, "CCSD(T)": 30.9}, "agreement": "The 5 methods agree in sign, and span 3.3, or 12% of ωB97M-V's value. They share the structures and the model of the water, whose errors aren't in that spread.", "in_another_continuum": {"ωB97M-V in C-PCM": 38.9}}], "free_energy's_parts_kJ_per_mol": {"ωB97M-V energy in a vacuum": -1060.8, "ωB97M-V SMD solvation": 934.6, "B3LYP-D4 nuclear motion, with spin and symmetry": -34.6, "total with no outer waters": -160.8, "ωB97M-V change to the model with outer waters": 118.7, "total with 12 outer waters": -42.2}, "species": [{"species": "[Au(C₃H₃O₄)(OH)(H₂O)₂]⁺", "spin": "singlet", "spins_tried": ["singlet"], "coordination_number": 4, "shape": "square planar", "opposite_each_other": ["H₂O and OH", "H₂O and carboxyl O of C₃H₃O₄"], "bonds_to_the_centre": [{"donor": "carboxyl O of C₃H₃O₄", "B3LYP-D4_lengths_Å": [1.974], "ωB97M-V_bond_orders": [0.48]}, {"donor": "OH", "B3LYP-D4_lengths_Å": [1.947], "ωB97M-V_bond_orders": [0.6]}, {"donor": "H₂O", "B3LYP-D4_lengths_Å": [2.062, 2.077], "ωB97M-V_bond_orders": [0.3, 0.28]}], "ωB97M-V_charges_e": {"Au": 1.5, "C₃H₃O₄": -0.46, "H₂O, on average": 0.2, "OH": -0.45}, "the_ligands'_movable_protons_are_on": {"carboxyl O": 1}, "most_positive_proton": {"on": "O", "ωB97M-V_charge_e": 0.466, "B3LYP-D4_bond_length_Å": 0.978}, "ωB97M-V_levels_eV": {"highest filled": -10.984, "lowest empty": -1.632}, "ωB97M-V_dipole_D": 7.36, "ωB97M-V_SMD_solvation_energy_kJ_per_mol": -349.7, "CCSD_T1_diagnostic": 0.0175, "B3LYP-D4_zero_point_energy_kJ_per_mol": 346.0, "symmetry_number": 1, "searched": {"relaxations by the learned potential": 220, "constitutions ranked by DFT": 15, "forms that DFT began to relax": 9}, "other_forms": [{"form": "[Au(C₃H₂O₄)(H₂O)₂]⁺", "spin": "singlet", "shape": "square planar", "donors": {"carboxyl O of C₃H₂O₄": 2, "H₂O": 2}, "free_energy_above_it_with_no_outer_waters_kJ_per_mol": {"ωB97M-V": 1.7, "PBE0-D3(BJ)": -3.8, "r²SCAN-D4": -7.8, "LC-ωPBE-D3(BJ)": -3.1}}, {"form": "[Au(C₃H₃O₄)(OH)(H₂O)]⁺", "spin": "singlet", "shape": "square planar", "donors": {"carboxyl O of C₃H₃O₄": 2, "H₂O": 1, "OH": 1}, "the_ligands'_movable_protons_are_on": {"carboxyl O": 1}, "free_energy_above_it_with_no_outer_waters_kJ_per_mol": {"ωB97M-V": 7.6, "PBE0-D3(BJ)": 4.3, "r²SCAN-D4": 3.9, "LC-ωPBE-D3(BJ)": 3.5}}], "its_clusters_with_outer_waters": [{"hydrogen_bonds_given_to_the_outer_waters": 5, "hydrogen_bonds_taken_from_them": 3, "ωB97M-V_charge_on_them_e": 0.47, "B3LYP-D4_bonds_to_the_centre_Å": {"carboxyl O of C₃H₃O₄": [1.992], "OH": [1.96], "H₂O": [2.019, 2.059]}, "ωB97M-V_chemical_potential_less_that_with_no_outer_waters_kJ_per_mol": -54.2}]}, {"species": "C₃H₂O₄²⁻", "spin": "singlet", "ωB97M-V_most_negative_donor's_charge_e": -0.79, "ωB97M-V_levels_eV": {"highest filled": -9.178, "lowest empty": 1.145}, "ωB97M-V_dipole_D": 4.65, "ωB97M-V_SMD_solvation_energy_kJ_per_mol": -908.0, "CCSD_T1_diagnostic": 0.0183, "B3LYP-D4_zero_point_energy_kJ_per_mol": 134.9, "symmetry_number": 1, "searched": {"relaxations by the learned potential": 176, "constitutions ranked by DFT": 1, "forms that DFT began to relax": 2}, "its_clusters_with_outer_waters": [{"hydrogen_bonds_given_to_the_outer_waters": 0, "hydrogen_bonds_taken_from_them": 9, "ωB97M-V_charge_on_them_e": -0.65, "ωB97M-V_chemical_potential_less_that_with_no_outer_waters_kJ_per_mol": -29.5}, {"hydrogen_bonds_given_to_the_outer_waters": 0, "hydrogen_bonds_taken_from_them": 9, "ωB97M-V_charge_on_them_e": -0.65, "ωB97M-V_chemical_potential_less_that_with_no_outer_waters_kJ_per_mol": -34.2}, {"hydrogen_bonds_given_to_the_outer_waters": 0, "hydrogen_bonds_taken_from_them": 9, "ωB97M-V_charge_on_them_e": -0.63, "ωB97M-V_chemical_potential_less_that_with_no_outer_waters_kJ_per_mol": -34.3}]}, {"species": "[Au(C₃H₂O₄)₂]⁻", "spin": "singlet", "spins_tried": ["singlet"], "coordination_number": 4, "shape": "square planar", "bonds_to_the_centre": [{"donor": "carboxyl O of C₃H₂O₄", "B3LYP-D4_lengths_Å": [2.0, 2.0, 2.0, 2.0], "ωB97M-V_bond_orders": [0.41, 0.41, 0.41, 0.41]}], "ωB97M-V_charges_e": {"Au": 1.49, "C₃H₂O₄, on average": -1.25}, "ωB97M-V_levels_eV": {"highest filled": -10.428, "lowest empty": -1.262}, "ωB97M-V_dipole_D": 4.69, "ωB97M-V_SMD_solvation_energy_kJ_per_mol": -230.6, "CCSD_T1_diagnostic": 0.0198, "B3LYP-D4_zero_point_energy_kJ_per_mol": 289.3, "symmetry_number": 4, "searched": {"relaxations by the learned potential": 616, "constitutions ranked by DFT": 33, "forms that DFT began to relax": 18}, "other_forms": [{"form": "[Au(C₃H₂O₄)(C₃H₃O₄)(OH)]⁻", "spin": "singlet", "shape": "square planar", "donors": {"carboxyl O of C₃H₃O₄": 1, "carboxyl O of C₃H₂O₄": 2, "OH": 1}, "the_ligands'_movable_protons_are_on": {"carboxyl O": 1}, "free_energy_above_it_with_no_outer_waters_kJ_per_mol": {"ωB97M-V": 7.2, "PBE0-D3(BJ)": 8.9, "r²SCAN-D4": 9.9, "LC-ωPBE-D3(BJ)": 9.9}}], "B3LYP-D4_harmonic_wavenumbers_cm⁻¹": "36 52 62 104 106 117 160 171 201 233 271 319 342 366 367 456 461 465 493 591 596 633 634 736 768 829 838 939 941 965 973 974 975 1150 1156 1264 1290 1306 1307 1314 1364 1402 1402 1684 1685 1706 1716 3046 3047 3176 3176", "B3LYP-D4_atoms_Å": "Au 0.000 0.000 0.000; O -0.822 0.300 -1.798; C -1.249 1.485 -2.182; O -1.758 1.617 -3.287; C -1.061 2.664 -1.242; C -1.564 2.459 0.177; O -1.167 1.392 0.838; O -2.298 3.272 0.723; H -1.543 3.548 -1.672; H 0.026 2.857 -1.178; O 0.742 -0.377 1.819; C 1.967 -0.825 1.995; O 2.367 -1.064 3.127; C 2.862 -0.997 0.779; C 2.270 -1.803 -0.365; O 1.081 -1.469 -0.821; O 2.882 -2.725 -0.886; H 3.074 0.015 0.388; H 3.807 -1.452 1.089", "forms_compared_with_outer_waters": {"about": "Each is from its own search, and as DFT left it. Their free energies are by ωB97M-V and the learned potential's vibrations, and are unsure by about 10 kJ/mol. ", "forms": [{"form": "[Au(C₃H₂O₄)₂]⁻", "spin": "singlet", "shape": "square planar", "donors": {"carboxyl O of C₃H₂O₄": 4}, "free_energy_kJ_per_mol": 0}, {"form": "[Au(C₃H₂O₄)(C₃H₃O₄)(OH)]⁻", "spin": "singlet", "shape": "square planar", "donors": {"carboxyl O of C₃H₃O₄": 1, "carboxyl O of C₃H₂O₄": 2, "OH": 1}, "the_ligands'_movable_protons_are_on": {"carboxyl O": 1}, "free_energy_kJ_per_mol": 1}]}, "its_clusters_with_outer_waters": [{"hydrogen_bonds_given_to_the_outer_waters": 0, "hydrogen_bonds_taken_from_them": 7, "ωB97M-V_charge_on_them_e": -0.37, "B3LYP-D4_bonds_to_the_centre_Å": {"carboxyl O of C₃H₂O₄": [1.995, 1.995, 1.995, 2.004]}, "ωB97M-V_chemical_potential_less_that_with_no_outer_waters_kJ_per_mol": 4.8}], "the_first_cluster's_B3LYP-D4_atoms_Å": "Au 0.000 0.000 0.000; O -0.326 0.274 -1.949; C -1.074 1.257 -2.394; O -1.257 1.370 -3.602; C -1.657 2.250 -1.406; C -2.374 1.654 -0.214; O -1.824 0.673 0.445; O -3.459 2.101 0.169; H -2.329 2.935 -1.930; H -0.814 2.839 -1.000; O 0.293 -0.368 1.948; C 1.479 -0.289 2.499; O 1.601 -0.472 3.710; C 2.669 0.067 1.634; C 2.805 -0.704 0.335; O 1.772 -0.790 -0.468; O 3.870 -1.218 0.008; H 2.554 1.135 1.368; H 3.588 -0.042 2.217; O -3.698 1.275 2.815; H -3.775 1.558 1.875; H -4.532 1.516 3.245; O -2.996 3.305 -4.682; H -2.392 2.648 -4.276; H -3.395 3.762 -3.926; O -0.630 0.114 5.320; H 0.182 -0.142 4.832; H -1.326 -0.399 4.865; O -1.108 5.305 1.102; H -1.987 5.175 0.680; H -1.287 5.298 2.071; O -1.403 5.034 3.867; H -2.255 5.283 4.254; H -1.378 4.045 3.910; O 0.379 2.933 1.482; H -0.104 3.749 1.226; H -0.141 2.599 2.244; O 3.966 -2.447 -2.528; H 4.885 -2.733 -2.636; H 3.942 -2.022 -1.643; O -2.212 -1.078 3.155; H -2.783 -0.287 3.036; H -1.349 -0.816 2.779; O -3.603 4.892 -0.130; H -3.688 3.917 -0.056; H -4.328 5.248 0.405; O -1.278 2.312 3.696; H -0.985 1.631 4.345; H -2.155 1.989 3.388; O -2.863 -2.527 0.840; H -2.669 -2.064 1.688; H -2.976 -3.456 1.089; O 4.105 -0.500 4.988; H 3.230 -0.489 4.545; H 3.907 -0.702 5.914"}], "run_times": ["a search by a learned potential (OrbMol-v2, with a cheap continuum), with single points and forces by B3LYP-D4 in C-PCM water in PySCF, 2 runs (22 to 25 atoms): 306 to 654 s each on 16 vCPUs (AMD EPYC).", "relaxation of the likeliest forms by B3LYP-D4 in C-PCM water, in PySCF, 3 runs (16 to 19 atoms): 182 to 766 s each on 8 vCPUs (AMD EPYC, Intel Xeon).", "a search by a learned potential (OrbMol-v2, with a cheap continuum), with single points by B3LYP-D4 in C-PCM water in PySCF, 2 runs (3 to 9 atoms): 18 to 68 s each on 8 vCPUs (AMD EPYC).", "relaxation of the likeliest forms by B3LYP-D4 in C-PCM water, in PySCF, 2 runs (3 to 9 atoms): 17 to 71 s each on 4 vCPUs (AMD EPYC).", "vibrations by B3LYP-D4 in C-PCM water, in PySCF, 2 runs (3 to 9 atoms): 5 to 139 s each on 4 vCPUs (AMD EPYC).", "def2-TZVPD single points in PySCF, in four functionals in SMD water, and in ωB97M-V also in C-PCM and a vacuum, 11 runs (3 to 19 atoms): 11 to 1,355 s each on 4 vCPUs (AMD EPYC, Intel Xeon).", "vibrations by B3LYP-D4 in C-PCM water, in PySCF, 6 runs (16 to 22 atoms): 229 to 955 s each on 16 vCPUs (AMD EPYC, Intel Xeon).", "a search of outer waters by a learned potential (OrbMol-v2, with a cheap continuum), 6 runs (45 to 58 atoms): 800 to 1,174 s each on 32 vCPUs (AMD EPYC, Intel Xeon).", "relaxation with outer waters by B3LYP-D4 in C-PCM water, in PySCF, 6 runs (45 to 55 atoms): 677 to 2,163 s each on 16 vCPUs (AMD EPYC, Intel Xeon).", "vibrations with outer waters by B3LYP-D4 in C-PCM water, in PySCF, 8 runs (45 to 55 atoms): 1,426 to 3,109 s each on 32 vCPUs (AMD EPYC, Intel Xeon).", "def2-TZVPD single points in PySCF, in three functionals in SMD water, 3 runs (55 to 58 atoms): 1,109 to 2,005 s each on 32 vCPUs (AMD EPYC, Intel Xeon).", "def2-TZVPD single points in PySCF, in three functionals in SMD water, 3 runs (45 atoms): 601 to 664 s each on 16 vCPUs (AMD EPYC).", "relaxation of the likeliest forms by B3LYP-D4 in C-PCM water, in PySCF, 2 runs (25 atoms): 806 to 1,086 s each on 16 vCPUs (AMD EPYC, Intel Xeon).", "a search by a learned potential (OrbMol-v2, with a cheap continuum and a closed-shell stand-in for the centre), with single points and forces by B3LYP-D4 in C-PCM water in PySCF (25 atoms): 1,440 s on 16 vCPUs (AMD EPYC).", "def2-TZVPD single points in PySCF, in four functionals in SMD water, and in ωB97M-V also in C-PCM and a vacuum (22 atoms): 828 s on 8 vCPUs (AMD EPYC).", "relaxation with outer waters by B3LYP-D4 in C-PCM water, in PySCF, 2 runs (58 atoms): 1,294 to 1,966 s each on 32 vCPUs (AMD EPYC, Intel Xeon).", "a search of outer waters by a learned potential (OrbMol-v2, with a cheap continuum), with a closed-shell stand-in for the centre, 2 runs (55 to 58 atoms): 1,117 to 1,240 s each on 32 vCPUs (AMD EPYC, Intel Xeon)."]}